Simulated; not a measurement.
{"formula": "Y2CoSe", "space_group": "Cmcm", "property": "altermagnetism and spin splitting", "method": {"name": "r²SCAN", "program": "dft", "known_error": "Its classing of a given order agreed with a second analysis for all 137 antiferromagnets in our tests, so it is as sure as the calculated order and structure."}, "notes": ["The remaining notes are on the crystal's structure and ground state.", "r²SCAN can give a metal moments that are too large, or that the real one lacks, and can choose the wrong order."], "values": {"is_altermagnet": false, "largest_spin_moment_within_a_sphere_μB": 1.56}, "structure": {"cell": {"a": 4.065, "b": 22.552, "c": 3.981}, "sites": [["Y", "4c", 0, 0.0648, 0.25], ["Y", "4c", 0, 0.321, 0.25], ["Co", "4c", 0, 0.4756, 0.25], ["Se", "4c", 0, 0.1929, 0.25]], "relaxed_in": "r²SCAN", "starting_structure": "a calculated one from the Alexandria database"}, "ground_state": {"method": "r²SCAN", "program": "dft", "energy_above_hull_meV_per_atom": 28, "magnetic_order": "antiferromagnetic"}, "notes_on_the_results": {"notes": ["In the calculated order, spins are parallel out to 3.98 Å, and opposed in all of the Co–Co pairs at 4.07 Å and in all at 4.66 Å. The real crystal's pattern can be another.", "It isn't an altermagnet, since a translation takes one spin's atoms to the other's, which makes the two spins' bands the same at every k-point. None of the orders that were searched is one."]}}